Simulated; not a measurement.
{"formula": "C", "space_group": "Fd-3m", "property": "the optical frequencies, with the atoms that move in each", "method": {"name": "lattice dynamics at Γ, starting from the crystal as relaxed in OFR2", "program": "VASP 6.6.1", "run_in": "OFR2", "as_run": ["VASP calculated the vibrations at Γ from displacements in OFR2, for the relaxed crystal."], "in_general": "The harmonic frequencies at the zone centre of the primitive cell are calculated in the ground state's own method and magnetic order, for a metal or an insulator. They leave out the longitudinal shift, anharmonicity and the rest of the zone, so they can't show that a crystal is stable. Against 15 or more crystals' measurements, r²SCAN's and HSE06's highest frequency was typically 2 or 3% off, more if soft. Our DFT code gives the force constants, or VASP the forces on displaced atoms, from which our own scripts take them. The scripts impose the crystal's symmetry and the acoustic sum rule, and find the modes."}, "notes": ["VASP calculated the vibrations at Γ from displacements in OFR2, for the relaxed crystal."], "values": {"lowest_optical_vibration_at_Γ_in_cm⁻¹": 1298, "highest_vibration_at_Γ_without_the_longitudinal_shift_in_cm⁻¹": 1298}, "structure": {"origin_choice": 2, "cell": {"a": 3.574}, "sites": [["C", "8a", 0.125, 0.125, 0.125]], "relaxed_in": "OFR2", "starting_structure": "a measured one from the Crystallography Open Database"}, "notes_on_the_results": {"notes": ["Optical vibrations at Γ in cm⁻¹: 1298 (×3).", "The root mean square of all the frequencies at Γ, with the three acoustic ones as zero, is 918 cm⁻¹."]}, "run_times": {"this_calculation": ["VASP, OFR2 forces in one displaced cell for Γ phonons, 2 runs (2 atoms, 9×9×9 k-mesh): 12 s to 15 min each on 16 vCPUs (AMD EPYC)."]}}